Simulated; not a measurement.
{"reaction": "[In(H₂PO₄)(H₂O)₅]²⁺ + H₂PO₄⁻ ⇌ [In(H₂PO₄)₂(H₂O)₄]⁺ + H₂O", "what": "Binding of H₂PO₄⁻, to give In(III) with 2 × phosphate, at a net charge of +1", "ligand": {"name": "phosphate", "as_a_neutral_molecule": "H₃PO₄", "SMILES_without_its_movable_protons,_and_with_its_donors_numbered": "[O-:1]P([O-:2])([O-:3])=[O:4]"}, "about": "An equilibrium in water at 25 °C and infinite dilution, of the sort that decides what wet etches, cleans and polishes dissolve and keep in solution. A complex here has one central atom, and is given in its lowest form found, with whatever number of bound waters that has. Ions and ligands are crossed to fill series, so many of these species would really precipitate, polymerise or react further, or form too slowly to be seen, and none of that is considered.", "series": ["Binding of H₂PO₄⁻, to give M(III) with 2 × phosphate, at a net charge of +1", "Binding of L, with a charge of −1, to give In(III) with 2 × L, at a net charge of +1", "Binding of H₂PO₄⁻, to give In(III) with n × phosphate, at a net charge of +3 − n"], "method": {"solvent": "There are two models of the water, both inside a continuum. The fuller one gives each solute 12 explicit outer waters, beyond any that are bound to its centre. The other has no outer waters. The continuum has no hydrogen bonds, and hydrates small or highly charged ions too weakly, so without outer waters a reaction that neutralises charge is often too favourable by many powers of ten.", "structures": "The learned potential OrbMol-v2, with a cheap continuum and corrections from DFT, searched the number of bound waters, the donors, the protons' places, the shape and the conformation. The lowest forms were then relaxed in B3LYP-D4 by PySCF, in C-PCM water with SMD's radii, with def2-SVP on H to F, def2-TZVP on heavier atoms (less the main groups' f functions), and diffuse functions on N, chalcogens and halogens. They were ranked by their free energy in ωB97M-V, the main method, less 8 kJ/mol for each bound water, which is our estimate of its gain from outer waters. The lowest was given outer waters, as were any close second and any likely form with one or two more bound waters, which may last only among outer ones. The lowest of those was then taken, by that method and the potential's vibrations, or by DFT's own where those were in doubt. It's used in every method. The model with no outer waters uses the form from which that cluster was begun, which needn't be its own lowest. Except under its clusters, a species is described below as it is with no outer waters.", "outer_waters": "The learned potential searched about 250 arrangements of the outer waters on that form, and B3LYP-D4 relaxed the whole of the likeliest cluster in which the solute keeps its protons and ligands. Its vibrations are from one-sided differences of DFT's forces, less the potential's estimate of their anharmonic error. A solute X has the chemical potential of X(H₂O)₁₂, less that of (H₂O)₁₂ at a twelfth of the liquid's concentration. One minimum so stands for the liquid's many arrangements. Bound waters may come off as it relaxes, which leaves more than 12 outer ones, and those further ones are subtracted at water's own chemical potential. The solute's conformation isn't searched again among the waters, so it may keep an inner hydrogen bond that they would really open. A free ligand, or an ion with only water's ligands, usually has the mean of two or three independent searches. Any CCSD(T) value with outer waters is ωB97M-V's, plus what CCSD(T) changes in the reaction without them, in which each proton is for this counted as H₃O⁺ less H₂O. There is none if a species has another form among the waters.", "free_energies": "All methods share the terms for nuclear motion: a rigid rotor with B3LYP-D4's unscaled harmonic vibrations, from differences of its forces, with Grimme's free-rotor entropy for modes under about 100 cm⁻¹. Small imaginary wavenumbers, which waters' nearly free turns often give, count as real. The terms include the spin's multiplicity and the symmetry number, which for a complex and its clusters is that of its donors on the nearest ideal polyhedron, halved if it's chiral and its ligand isn't. A linear complex has the whole molecule's, if that is larger. Other forms, conformers and orbital degeneracy aren't counted. Solutes are at 1 mol/L, and water is the pure liquid.", "energies": "Final energies are single points by PySCF, in the def2-TZVPD basis with density fitting, in SMD's continuum of water at 25 °C, with SMD18's radii for Br and I and at least 2 Å for each metal. Elements past Kr have def2's scalar-relativistic core potentials, and there is no other relativity, no spin–orbit coupling and no counterpoise correction. The second continuum is C-PCM, with 1.2 times the van der Waals radii (1.32 Å for H, and at least 2.4 Å for metals) and no surface tensions. The values in a vacuum are on the same structures. There most ions with two or more negative charges don't bind their last electrons, which only the basis holds in.", "water": "With outer waters, a water molecule's chemical potential is the step from (H₂O)₁₂ to (H₂O)₁₃, by the means of about 16 searches of each. Without them, it's that of one molecule in the continuum, at 55.34 mol/L.", "properties": "Charges, spins and Wiberg's bond orders are of ωB97M-V's orbitals in SMD, in intrinsic atomic orbitals that are built on the free atoms' Hartree–Fock orbitals. The frontier levels are that calculation's too, where the lowest empty one is often a diffuse state, and the dipole is about the centre of mass.", "tests": "Of 464 species that were searched again with twice the starts, 13 came out over 14 kJ/mol lower with outer waters, which is 2.5 powers of ten in a constant, and 13 as much higher. The largest fall was 25 kJ/mol. Of 925 searches of outer waters on ions that had several, 1 ended over 25 kJ/mol above their middle one, or the lower of two. Such a stray is left out, but wouldn't be noticed in a complex with a ligand, which nearly always has only one. In 189 reactions with no outer waters, ωB97M-V/def2-QZVPPD was 2.9 kJ/mol from the main method on average (4.2% of their free energies' mean size). In 189 reactions with no outer waters, ωB97M-V by Psi4 was 0.9 kJ/mol from the main method on average (1.3% of their free energies' mean size).", "runs": "The runs below include those on rival forms, whose warnings needn't apply to the forms that are used."}, "results": [{"model": "with 12 outer waters", "equation": "[In(H₂PO₄)(H₂O)₅]²⁺ + H₂PO₄⁻ ⇌ [In(H₂PO₄)₂(H₂O)₄]⁺ + H₂O", "known_error": "Against 553 binding constants that were measured, or follow from measured constants, ωB97M-V's values with 12 outer waters were 2.5 powers of ten off on average (50% of their mean size), with a mean error of +1.8. The other methods' average misses were: PBE0-D3(BJ) 3.3, r²SCAN-D4 2.9, CCSD(T) 2.5 (on 131). Between like-charged cases that differ only in the ion or the ligand, the 2741 changes were off by 67% of their measured mean size, and 92% of the 1754 of a power of ten or more had the right sign. Within one oxidation state, the 2708 changes were off by 67% of their measured mean size, and 92% of the 1736 of a power of ten or more had the right sign. The check of ωB97M-V, whose marks were 2 powers of ten, 50% and 85%, was missed. For the 270 with a ligand that we class, like this one, as binding by one donor, the mean error was +0.3, with a standard deviation of 1.9. For the 137 with this case's charges, the mean error was +1.3, with a standard deviation of 2.0. For the 17 with this ion, the mean error was +0.4, with a standard deviation of 2.4. For the 30 with this ligand, the mean error was −0.5, with a standard deviation of 2.0.", "scatter": "Independent searches of one solute's outer waters scatter by about 6 kJ/mol, which here is a standard deviation of about 1.5 in the value.", "log₁₀ K of binding": {"ωB97M-V": 1.6, "PBE0-D3(BJ)": 1.8, "r²SCAN-D4": 1.3}, "agreement": "The 3 methods agree in sign, and span 0.5, or 31% of ωB97M-V's value. They share the structures and the model of the water, whose errors aren't in that spread."}, {"model": "with no outer waters", "equation": "[In(H₂PO₄)(H₂O)₅]²⁺ + H₂PO₄⁻ ⇌ [In(H₂PO₄)₂(H₂O)₄]⁺ + H₂O", "known_error": "Against 553 binding constants that were measured, or follow from measured constants, ωB97M-V's values with no outer waters were 9.3 powers of ten off on average (185% of their mean size), with a mean error of +9.3. The other methods' average misses were: PBE0-D3(BJ) 10.0, r²SCAN-D4 10.1, LC-ωPBE-D3(BJ) 10.4, CCSD(T) 9.1 (on 188). Between like-charged cases that differ only in the ion or the ligand, the 2741 changes were off by 121% of their measured mean size, and 93% of the 1754 of a power of ten or more had the right sign. Within one oxidation state, the 2708 changes were off by 120% of their measured mean size, and 93% of the 1736 of a power of ten or more had the right sign. The check of ωB97M-V, whose marks were 2 powers of ten, 50% and 85%, was missed. For the 270 with a ligand that we class, like this one, as binding by one donor, the mean error was +6.9, with a standard deviation of 5.1. For the 137 with this case's charges, the mean error was +7.7, with a standard deviation of 4.2. For the 17 with this ion, the mean error was +11.2, with a standard deviation of 5.1. For the 30 with this ligand, the mean error was +6.5, with a standard deviation of 3.8.", "log₁₀ K of binding": {"ωB97M-V": 8.0, "PBE0-D3(BJ)": 8.5, "r²SCAN-D4": 8.5, "LC-ωPBE-D3(BJ)": 8.1}, "agreement": "The 4 methods agree in sign, and span 0.5, or 6% of ωB97M-V's value. They share the structures and the model of the water, whose errors aren't in that spread.", "in_another_continuum": {"ωB97M-V in C-PCM": 15.0}}], "free_energy's_parts_kJ_per_mol": {"ωB97M-V energy in a vacuum": -968.2, "ωB97M-V SMD solvation": 893.6, "B3LYP-D4 nuclear motion, with spin and symmetry": 28.7, "total with no outer waters": -45.9, "ωB97M-V change to the model with outer waters": 36.8, "total with 12 outer waters": -9.0}, "species": [{"species": "[In(H₂PO₄)(H₂O)₅]²⁺", "spin": "singlet", "coordination_number": 6, "shape": "octahedral", "opposite_each_other": ["H₂O and H₂O", "H₂O and H₂O", "H₂O and phosphoryl O of H₂PO₄"], "bonds_to_the_centre": [{"donor": "phosphoryl O of H₂PO₄", "B3LYP-D4_lengths_Å": [2.123], "ωB97M-V_bond_orders": [0.42]}, {"donor": "H₂O", "B3LYP-D4_lengths_Å": [2.202, 2.203, 2.204, 2.21, 2.23], "ωB97M-V_bond_orders": [0.32, 0.32, 0.32, 0.33, 0.31]}], "ωB97M-V_charges_e": {"In": 1.71, "H₂PO₄": -0.6, "H₂O, on average": 0.18}, "the_ligands'_movable_protons_are_on": {"phosphoryl O": 2}, "most_positive_proton": {"on": "O", "ωB97M-V_charge_e": 0.449, "B3LYP-D4_bond_length_Å": 0.974}, "ωB97M-V_levels_eV": {"highest filled": -11.236, "lowest empty": -0.101}, "ωB97M-V_dipole_D": 20.95, "ωB97M-V_SMD_solvation_energy_kJ_per_mol": -1019.2, "B3LYP-D4_zero_point_energy_kJ_per_mol": 429.1, "symmetry_number": 4, "searched": {"relaxations by the learned potential": 660, "constitutions ranked by DFT": 46, "forms that DFT began to relax": 9}, "forms_compared_with_outer_waters": {"about": "Each is from its own search, and as DFT left it. Their free energies are by ωB97M-V and the learned potential's vibrations, and are unsure by about 10 kJ/mol. ", "forms": [{"form": "[In(H₂PO₄)(H₂O)₅]²⁺", "spin": "singlet", "shape": "octahedral", "donors": {"phosphoryl O of H₂PO₄": 1, "H₂O": 5}, "the_ligands'_movable_protons_are_on": {"phosphoryl O": 2}, "free_energy_kJ_per_mol": 0}, {"form": "[In(H₂PO₄)(H₂O)₆]²⁺", "spin": "singlet", "shape": "capped trigonal prismatic", "donors": {"phosphoryl O of H₂PO₄": 1, "H₂O": 6}, "the_ligands'_movable_protons_are_on": {"phosphoryl O": 2}, "free_energy_kJ_per_mol": 20}]}, "its_clusters_with_outer_waters": [{"hydrogen_bonds_given_to_the_outer_waters": 10, "hydrogen_bonds_taken_from_them": 4, "ωB97M-V_charge_on_them_e": 0.74, "B3LYP-D4_bonds_to_the_centre_Å": {"phosphoryl O of H₂PO₄": [2.122], "H₂O": [2.156, 2.19, 2.214, 2.248, 2.262]}, "ωB97M-V_chemical_potential_less_that_with_no_outer_waters_kJ_per_mol": -65.8}]}, {"species": "H₂PO₄⁻", "spin": "singlet", "the_ligands'_movable_protons_are_on": {"phosphoryl O": 2}, "most_positive_proton": {"on": "O", "ωB97M-V_charge_e": 0.425, "B3LYP-D4_bond_length_Å": 0.972}, "ωB97M-V_most_negative_donor's_charge_e": -1.15, "ωB97M-V_levels_eV": {"highest filled": -10.237, "lowest empty": 0.925}, "ωB97M-V_dipole_D": 7.3, "ωB97M-V_SMD_solvation_energy_kJ_per_mol": -314.3, "B3LYP-D4_zero_point_energy_kJ_per_mol": 95.9, "symmetry_number": 1, "searched": {"relaxations by the learned potential": 176, "constitutions ranked by DFT": 1, "forms that DFT began to relax": 2}, "its_clusters_with_outer_waters": [{"hydrogen_bonds_given_to_the_outer_waters": 2, "hydrogen_bonds_taken_from_them": 7, "ωB97M-V_charge_on_them_e": -0.21, "ωB97M-V_chemical_potential_less_that_with_no_outer_waters_kJ_per_mol": -25.5}, {"hydrogen_bonds_given_to_the_outer_waters": 2, "hydrogen_bonds_taken_from_them": 8, "ωB97M-V_charge_on_them_e": -0.24, "ωB97M-V_chemical_potential_less_that_with_no_outer_waters_kJ_per_mol": -30.9}, {"hydrogen_bonds_given_to_the_outer_waters": 2, "hydrogen_bonds_taken_from_them": 6, "ωB97M-V_charge_on_them_e": -0.21, "ωB97M-V_chemical_potential_less_that_with_no_outer_waters_kJ_per_mol": -27.9}]}, {"species": "[In(H₂PO₄)₂(H₂O)₄]⁺", "spin": "singlet", "coordination_number": 6, "shape": "octahedral", "opposite_each_other": ["H₂O and H₂O", "H₂O and H₂O", "phosphoryl O of H₂PO₄ and phosphoryl O of H₂PO₄"], "bonds_to_the_centre": [{"donor": "phosphoryl O of H₂PO₄", "B3LYP-D4_lengths_Å": [2.124, 2.128], "ωB97M-V_bond_orders": [0.42, 0.41]}, {"donor": "H₂O", "B3LYP-D4_lengths_Å": [2.216, 2.216, 2.243, 2.245], "ωB97M-V_bond_orders": [0.32, 0.32, 0.3, 0.29]}], "ωB97M-V_charges_e": {"In": 1.64, "H₂PO₄, on average": -0.6, "H₂O, on average": 0.14}, "the_ligands'_movable_protons_are_on": {"phosphoryl O": 4}, "most_positive_proton": {"on": "O", "ωB97M-V_charge_e": 0.443, "B3LYP-D4_bond_length_Å": 0.973}, "ωB97M-V_levels_eV": {"highest filled": -11.155, "lowest empty": 0.102}, "ωB97M-V_dipole_D": 15.46, "ωB97M-V_SMD_solvation_energy_kJ_per_mol": -409.1, "B3LYP-D4_zero_point_energy_kJ_per_mol": 467.1, "symmetry_number": 8, "searched": {"relaxations by the learned potential": 924, "constitutions ranked by DFT": 86, "forms that DFT began to relax": 11}, "other_forms": [{"form": "[In(H₂PO₄)₂(H₂O)₃]⁺", "spin": "singlet", "shape": "octahedral", "donors": {"phosphoryl O of H₂PO₄": 3, "H₂O": 3}, "the_ligands'_movable_protons_are_on": {"phosphoryl O": 4}, "free_energy_above_it_with_no_outer_waters_kJ_per_mol": {"ωB97M-V": 14.4, "PBE0-D3(BJ)": 15.6, "r²SCAN-D4": 17.5, "LC-ωPBE-D3(BJ)": 11.2}}], "B3LYP-D4_harmonic_wavenumbers_cm⁻¹": "16i 31 36 46 73 77 99 110 120 122 134 143 145 168 191 202 223 248 261 270 297 304 305 329 343 345 355 366 370 378 382 419 422 474 476 488 493 523 529 534 560 641 649 757 769 826 830 885 889 924 941 973 982 1007 1008 1060 1062 1185 1186 1583 1588 1589 1598 3200 3208 3633 3661 3732 3734 3742 3744 3771 3773 3775 3780", "B3LYP-D4_atoms_Å": "In 0.000 0.000 0.000; O -0.427 2.077 0.178; P -0.585 3.061 -0.977; O 0.929 3.311 -1.443; O -1.460 2.626 -2.102; O -1.131 4.441 -0.420; O 0.484 -2.064 -0.130; P 0.218 -3.119 0.941; O -1.136 -3.104 1.561; O 0.471 -4.560 0.330; O 1.383 -2.850 2.007; O 1.157 0.174 1.916; O -1.170 -0.041 -1.881; O 1.841 0.474 -1.189; O -1.826 -0.538 1.134; H 1.903 0.797 1.879; H -1.754 -1.493 1.419; H 1.898 1.427 -1.404; H -1.378 0.899 -2.150; H 1.339 -4.695 -0.091; H 1.030 3.860 -2.241; H 2.674 0.247 -0.740; H 1.324 -3.377 2.823; H -0.704 -0.449 -2.630; H -1.961 -0.013 1.942; H 1.525 -0.680 2.217; H -0.621 4.828 0.314", "forms_compared_with_outer_waters": {"about": "Each is from its own search, and as DFT left it. Their free energies are by ωB97M-V and the learned potential's vibrations, and are unsure by about 10 kJ/mol. ", "forms": [{"form": "[In(H₂PO₄)₂(H₂O)₄]⁺", "spin": "singlet", "shape": "octahedral", "donors": {"phosphoryl O of H₂PO₄": 2, "H₂O": 4}, "the_ligands'_movable_protons_are_on": {"phosphoryl O": 4}, "free_energy_kJ_per_mol": 0}, {"form": "[In(H₂PO₄)₂(H₂O)₅]⁺", "spin": "singlet", "shape": "capped trigonal prismatic", "donors": {"phosphoryl O of H₂PO₄": 2, "H₂O": 5}, "the_ligands'_movable_protons_are_on": {"phosphoryl O": 4}, "free_energy_kJ_per_mol": 21}]}, "its_clusters_with_outer_waters": [{"hydrogen_bonds_given_to_the_outer_waters": 9, "hydrogen_bonds_taken_from_them": 6, "ωB97M-V_charge_on_them_e": 0.62, "B3LYP-D4_bonds_to_the_centre_Å": {"phosphoryl O of H₂PO₄": [2.091, 2.126], "H₂O": [2.213, 2.219, 2.225, 2.25]}, "ωB97M-V_chemical_potential_less_that_with_no_outer_waters_kJ_per_mol": -66.1}], "the_first_cluster's_B3LYP-D4_atoms_Å": "In 0.000 0.000 0.000; O 0.363 2.058 -0.068; P 0.057 3.161 -1.080; O 1.346 3.372 -1.991; O -1.152 2.938 -1.933; O -0.032 4.494 -0.235; O -0.358 -2.091 -0.148; P -0.347 -3.084 1.026; O -1.255 -2.736 2.162; O -0.694 -4.503 0.443; O 1.180 -3.136 1.477; O 1.363 -0.115 1.787; O -1.557 0.291 -1.554; O 1.798 -0.336 -1.267; O -1.628 0.160 1.490; H 1.980 0.674 1.843; H -1.731 -0.701 1.944; H 2.481 0.375 -1.121; H -1.508 1.213 -1.921; H -0.074 -4.774 -0.329; H 1.278 2.954 -2.921; H 2.219 -1.228 -1.098; H 1.384 -3.337 2.453; H -1.491 -0.373 -2.277; H -1.415 0.851 2.190; H 1.915 -0.916 1.754; H 0.288 4.367 0.712; O 1.246 2.300 -4.340; H 1.163 1.317 -4.250; H 0.455 2.582 -4.826; O 3.374 1.808 -0.876; H 2.793 2.467 -1.320; H 4.247 1.890 -1.289; O 2.853 2.078 1.790; H 3.170 2.060 0.852; H 3.647 2.108 2.345; O 1.124 -0.412 -3.908; H 1.461 -0.378 -2.979; H 1.818 -0.858 -4.418; O 2.678 -2.813 -0.816; H 2.354 -2.959 0.100; H 3.634 -2.972 -0.789; O 0.818 3.903 2.208; H 1.613 3.326 2.085; H 1.092 4.614 2.807; O -0.938 -2.036 -2.940; H -0.174 -1.575 -3.356; H -0.653 -2.234 -2.022; O 0.029 -1.266 4.158; H -0.540 -1.788 3.547; H 0.494 -0.665 3.546; O 0.950 -5.057 -1.478; H 1.595 -4.322 -1.416; H 0.477 -4.930 -2.339; O -1.053 2.073 3.221; H -0.396 2.723 2.875; H -0.644 1.703 4.019; O 1.657 -3.459 4.002; H 2.586 -3.302 4.233; H 1.173 -2.634 4.260; O -0.532 -4.649 -3.741; H -0.041 -4.657 -4.577; H -0.739 -3.698 -3.571"}], "run_times": ["a search by a learned potential (OrbMol-v2, with a cheap continuum), with single points by B3LYP-D4 in C-PCM water in PySCF, 2 runs (26 to 30 atoms): 327 to 588 s each on 16 vCPUs (AMD EPYC).", "relaxation of the likeliest forms by B3LYP-D4 in C-PCM water, in PySCF, 2 runs (23 to 26 atoms): 184 to 976 s each on 8 vCPUs (Intel Xeon).", "a search by a learned potential (OrbMol-v2, with a cheap continuum), with single points and forces by B3LYP-D4 in C-PCM water in PySCF, 4 runs (26 to 33 atoms): 424 to 1,216 s each on 16 vCPUs (AMD EPYC).", "a search by a learned potential (OrbMol-v2, with a cheap continuum), with single points by B3LYP-D4 in C-PCM water in PySCF, 2 runs (3 to 7 atoms): 18 to 44 s each on 8 vCPUs (AMD EPYC).", "relaxation of the likeliest forms by B3LYP-D4 in C-PCM water, in PySCF, 2 runs (3 to 7 atoms): 17 to 50 s each on 4 vCPUs (AMD EPYC).", "vibrations by B3LYP-D4 in C-PCM water, in PySCF, 2 runs (3 to 7 atoms): 5 to 67 s each on 4 vCPUs (AMD EPYC).", "def2-TZVPD single points in PySCF, in four functionals in SMD water, and in ωB97M-V also in C-PCM and a vacuum, 7 runs (3 to 26 atoms): 11 to 963 s each on 4 vCPUs (AMD EPYC).", "vibrations by B3LYP-D4 in C-PCM water, in PySCF, 3 runs (23 to 27 atoms): 633 to 1,664 s each on 16 vCPUs (AMD EPYC, Intel Xeon).", "a search for forms with more bound waters by a learned potential (OrbMol-v2, with a cheap continuum), with single points by B3LYP-D4 in C-PCM water in PySCF, 2 runs (26 to 30 atoms): 75 to 117 s each on 8 vCPUs (AMD EPYC, Intel Xeon).", "a search of outer waters by a learned potential (OrbMol-v2, with a cheap continuum), 7 runs (43 to 66 atoms): 651 to 1,607 s each on 32 vCPUs (AMD EPYC, Intel Xeon).", "relaxation with outer waters by B3LYP-D4 in C-PCM water, in PySCF, 4 runs (43 to 59 atoms): 320 to 1,431 s each on 16 vCPUs (AMD EPYC, Intel Xeon).", "def2-TZVPD single points in PySCF, in three functionals in SMD water, 3 runs (59 to 63 atoms): 914 to 1,139 s each on 32 vCPUs (AMD EPYC, Intel Xeon).", "relaxation with outer waters by B3LYP-D4 in C-PCM water, in PySCF, 3 runs (62 to 66 atoms): 901 to 2,693 s each on 32 vCPUs (AMD EPYC).", "vibrations with outer waters by B3LYP-D4 in C-PCM water, in PySCF, 10 runs (43 to 63 atoms): 1,238 to 3,798 s each on 32 vCPUs (AMD EPYC, Intel Xeon).", "def2-TZVPD single points in PySCF, in three functionals in SMD water, 3 runs (43 atoms): 411 to 801 s each on 16 vCPUs (AMD EPYC).", "relaxation of the likeliest forms by B3LYP-D4 in C-PCM water, in PySCF, 2 runs (24 to 30 atoms): 471 to 945 s each on 16 vCPUs (AMD EPYC).", "def2-TZVPD single points in PySCF, in four functionals in SMD water, and in ωB97M-V also in C-PCM and a vacuum, 6 runs (24 to 30 atoms): 657 to 1,180 s each on 8 vCPUs (AMD EPYC, Intel Xeon).", "def2-TZVPD single points in PySCF, in three functionals in SMD water (66 atoms): 886 s on 60 vCPUs (Intel Xeon)."]}